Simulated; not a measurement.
{"formula": "MgPd4Ga2Al", "space_group": "R-3m", "property": "optical response and colour of a metal", "method": {"name": "r²SCAN", "program": "dft", "known_error": "In our tests on 21 metals, its reflectance near 633 nm missed the measured one by 4 percentage points in the median, but by 19 to 28 in copper, TiN and AuAl₂, and in an earlier test by 38 in VN."}, "notes": ["The spectrum is that of independent particles, without local fields or spin–orbit coupling. The free electrons' damping isn't calculated, but taken as 0.1 eV. The transitions between bands are smeared by 0.1 eV, and their lifetimes, which would smooth peaks and dips, are left out.", "A reflectance is a flat surface's at normal incidence, and the colour is that of its mirror reflection in daylight. They and ε are means over polarisations. The film is free-standing and has that mean ε, and the sunlight is AM1.5G. The sphere is far smaller than the wavelength, and a value for a range is a mean over photon energy. The dip is the lowest clear local minimum from 390 to 750 nm, and its place is only rough.", "The lowest plasmon is taken as the first energy at which ε₁ rises through zero with an ε₂ under 2, or under 5 if that zero is sharp. The strongest peak of energy loss can lie far higher."], "structure": {"cell": {"a": 4.354, "c": 21.422}, "sites": [["Mg", "3a", 0, 0, 0], ["Pd", "6c", 0, 0, 0.1293], ["Pd", "6c", 0, 0, 0.3814], ["Ga", "6c", 0, 0, 0.2531], ["Al", "3b", 0, 0, 0.5]], "relaxed_in": "r²SCAN", "starting_structure": "a calculated one from the Alexandria database"}, "values": {"unscreened_plasma_energy_of_free_electrons_eV": 7.03, "least_unscreened_plasma_energy_over_polarisations_eV": 5.95, "polarisation_of_plasmon_and_onset": "across c", "lowest_plasmon_eV": 2.53, "interband_onset_eV": null, "width_of_clear_window_above_plasmon_eV": 0.0, "reflectance_percent": {"450 nm": 23, "550 nm": 55, "633 nm": 83, "650 nm": 86}, "permittivity_at_633_nm": {"ε1": -8.0, "ε2": 2.4}, "dip_in_reflectance": {"wavelength_nm": 470, "reflectance_percent": 21}, "interband_ε2": {"0.5 eV": 48, "0.75 eV": 18, "1 eV": 6.0, "1.25 eV": 2.8, "1.5 eV": 1.7, "2 eV": 1.9, "3 eV": 7.0, "5 eV": 6.9}, "plasmonic_quality_−ε1/ε2_at_633_nm": 3.3, "colour_CIELAB": {"L*": 80, "a*": 14, "b*": 41, "C*": 43}, "sunlight_absorbed_by_an_opaque_piece_percent": 25, "daylight_through_a_10_nm_film_percent": 69, "width_of_hyperbolic_range_eV": 0.0, "absorption_of_a_small_sphere_in_water_um2_per_um3": {"400 to 700 nm": 36, "700 to 1350 nm": 1.2}, "mean_interband_ε2_from_800_to_2500_nm": 12}, "ground_state": {"method": "r²SCAN", "program": "dft", "energy_above_hull_meV_per_atom": 19, "magnetic_order": "none"}, "notes_on_the_results": {"notes": ["The free electrons' plasma energy is 7.03 eV (7.5 across c and 6.0 along c). The plasmon is given for light polarised across c, where the crystal conducts best. With the transitions between bands, the lowest plasmon lies at 2.53 eV, where that polarisation's ε₁ rises through zero and ε₂, with the free electrons' part, is 3.3. With such a loss a zero counts only if its width is under a fifth of its energy, and this one's width is 0.50 eV. By axis, the lowest plasmons are: 2.53 eV across c and 2.48 eV along c.", "Up to 8 eV, the mean ε₂ of the transitions between bands has a local peak of 9.3 at 3.7 eV. For light polarised across c, the ε₂ of the transitions between bands is already over 1 at 0.3 eV, the lowest energy that is looked at, so no onset is given. It is over 1 at the plasmon, so no clear window, in which it would stay under 1, opens there.", "Between 0.5 and 5 eV, a small sphere of it in water absorbs with its most prominent peak at 2.23 eV, where its cross-section for each volume is 78 μm² per μm³ and ε is −3.4 + 3.0i. The sphere's plasmon needs ε₁ near −3.5 and a small ε₂.", "From 5.68 eV to 5.76 eV, ε₁ is negative for one polarisation and positive for another. But to count as hyperbolic it has to be larger in size than ε₂ in both, and no such range is 0.05 eV wide. Within that stretch it comes nearest at 5.73 eV, where ε is −0.08 + 5.4i across c and 0.07 + 5.5i along c."]}, "run_times": {"this_property": ["r²SCAN single point with independent-particle optics (8 atoms, 500 k-points, 114 bands, k·p interpolation between the k-points): 77 s on 4 vCPUs (AMD EPYC)."]}}